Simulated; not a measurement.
{"formula": "Ga2AsP", "space_group": "R3m", "property": "Raman spectrum", "method": {"name": "harmonic modes at Γ, from force constants, Born charges and Raman tensors by perturbation theory in r²SCAN, with Placzek's formula for a powder's areas at 532 nm and 300 K, off resonance", "program": "The DFT code, with our own scripts for the modes, their symmetries and their areas", "known_error": "In our tests on 40 insulators, half of 110 measured Raman lines were met within 1.4%, and nine in ten within 7%; the line of largest area was the one that is measured strongest in 8 of 10 crystals (whose spectra we took from memory), and no efficiency was set against a measured one."}, "notes": ["Strongest means of largest area. Widths aren't calculated, and a narrow line may stand taller.", "Only a few kinds of bond are examined in naming a mode's motion, so it may also stretch others.", "The remaining notes are on the crystal's structure and ground state.", "The gap in r²SCAN is typically 20 to 30% too narrow, by our tests."], "caution": "Some of these results are doubtful; see the notes after them.", "values": {"lines_allowed_by_symmetry": 6, "strongest_line_cm-1": 273, "strongest_line_percent_of_area": 35, "strongest_line_efficiency_1e-9_per_cm_per_sr": 700, "total_efficiency_1e-9_per_cm_per_sr": 2000, "lines": [{"frequency_cm-1": 74, "symmetry": "E", "area_percent_of_strongest": 2, "kinetic_energy_and_motion": "Ga 65%, As 20%, P 15%"}, {"frequency_cm-1": 226, "symmetry": "A1", "area_percent_of_strongest": 41, "kinetic_energy_and_motion": "Ga 94%"}, {"frequency_cm-1": 254, "symmetry": "A1", "area_percent_of_strongest": 46, "kinetic_energy_and_motion": "As 65%, Ga 31%; stretches Ga–As"}, {"frequency_cm-1": 273, "symmetry": "E", "area_percent_of_strongest": 100, "kinetic_energy_and_motion": "Ga 50%, As 50%; stretches Ga–As"}, {"frequency_cm-1": 342, "symmetry": "E", "area_percent_of_strongest": 69, "kinetic_energy_and_motion": "P 72%, Ga 28%; stretches Ga–P"}, {"frequency_cm-1": 356, "symmetry": "A1", "area_percent_of_strongest": 30, "kinetic_energy_and_motion": "P 82%, Ga 18%; stretches Ga–P"}], "optical_modes_by_where_symmetry_allows_them": {"Raman and infrared": "3A1 + 3E"}, "mean_electronic_permittivity": 10.33}, "structure": {"cell": {"a": 3.93, "c": 19.261}, "sites": [["Ga", "3a", 0, 0, 0], ["Ga", "3a", 0, 0, 0.4952], ["As", "3a", 0, 0, 0.6224], ["P", "3a", 0, 0, 0.1226]], "relaxed_in": "r²SCAN", "starting_structure": "a calculated one from the Materials Project"}, "ground_state": {"method": "r²SCAN", "program": "dft", "energy_above_hull_meV_per_atom": 10, "magnetic_order": "none"}, "notes_on_the_results": {"notes": ["The line at 342 cm⁻¹ is 69% as strong as the strongest, so the calculation's error could make them change places.", "For the three strongest lines, the sites with at least 15% of the kinetic energy are: Ga1 (50%) and As (50%) in the E line at 273 cm⁻¹; P (72%) and Ga2 (28%) in the E line at 342 cm⁻¹; As (65%) and Ga2 (28%) in the A1 line at 254 cm⁻¹. An element's sites are numbered in the structure's order.", "With a least direct gap of only 1.46 eV in r²SCAN, the Raman strengths are rough, and in our test a gap of 1.2 eV gave ZnO the wrong strongest line. They grow fast as a gap narrows, so any error in the gap shows in them, and a laser of 2.33 eV that is near the real gap, or above it, gives other strengths, by resonance.", "Polar modes are given at their transverse frequencies, with only the Raman area that is scattered within about 15 cm⁻¹ of those. Their longitudinal and oblique waves scatter at other frequencies, up to 378 cm⁻¹, and are left out of the lines, the total and the shares.", "A separate calculation of its harmonic spectrum, by frozen waves, found no imaginary mode at its own wavevectors.", "The remaining notes are on the crystal's structure and ground state.", "Another structure of this formula, one from Alexandria in space group I-42d, lies 6 meV per atom below the crystal."]}, "run_times": {"this_property": ["r²SCAN DFPT Γ-point phonons, permittivity and Born charges with their ground state (4 atoms, 256 k-points, 864-point k-mesh for the density and further k-points of its own for the field's response): 1.8 min on 4 vCPUs (AMD EPYC).", "r²SCAN DFPT Raman tensors and χ⁽²⁾ with their ground state (4 atoms, 6×6×6 k-mesh, 16×16×16 k-mesh for the density and further k-points of its own for the field's response): 3.8 min on 16 vCPUs (AMD EPYC).", "Together these used 67 vCPU-minutes."]}}